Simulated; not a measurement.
{"formula": "Ba3Ga3NbSi2O14", "space_group": "P321", "property": "effective masses", "method": {"name": "r²SCAN without spin–orbit coupling or phonons, as the bare bands' conductivity masses, averaged over each edge's carriers at 300 K", "program": "The DFT code and BoltzTraP2 26.3.1"}, "notes": ["A carrier's mass is the harmonic mean over directions.", "The distance to the next band is the least at one k-point, among the states within 0.1 eV of the edge.", "The remaining notes are on the crystal's structure and ground state.", "In a wide-gap oxide of Ti, V, Nb, Ta, Mo or W, the gap in r²SCAN is typically 0 to 15% below the measured edge of absorption, by our tests."], "caution": "Some of these results are doubtful; see the notes after them.", "values": {"electron_mass_mₑ": 1.5, "electron_masses_by_direction_mₑ": {"in the ab plane": 6.2, "along c": 0.58}, "electron_density_of_states_mass_mₑ": 2.0, "effective_density_of_conduction_states_at_300_K_per_cm3": 7.2e+19, "conduction_bottom_at": "Γ", "distance_to_the_next_conduction_band_eV": 0.45, "hole_mass_mₑ": 5.6, "hole_masses_by_direction_mₑ": {"in the ab plane": 18, "along c": 2.3}, "hole_density_of_states_mass_mₑ": 8.3, "effective_density_of_valence_states_at_300_K_per_cm3": 6e+20, "valence_top_at": "K", "distance_to_the_next_valence_band_eV": 0.03}, "structure": {"cell": {"a": 8.538, "c": 5.199}, "sites": [["Ba", "3e", 0.4304, 0, 0], ["Ga", "3f", 0.7438, 0, 0.5], ["Nb", "1a", 0, 0, 0], ["Si", "2d", "1/3", "2/3", 0.4805], ["O", "2d", "1/3", "2/3", 0.7872], ["O", "6g", 0.1096, 0.8925, 0.7736], ["O", "6g", 0.1758, 0.701, 0.3548]], "relaxed_in": "r²SCAN", "starting_structure": "a calculated one from the Materials Project"}, "ground_state": {"method": "r²SCAN", "program": "dft", "energy_above_hull_meV_per_atom": 0, "magnetic_order": "none"}, "notes_on_the_results": {"on_the_method": {"known_error": "We have no test on bands as narrow as its holes', whose masses depend strongly on the functional, and whose real carriers often hop as small polarons, while in our tests the electrons' masses of 12 semiconductors were 8% off HSE06's."}}, "run_times": {"this_property": ["r²SCAN single point with band energies, 5 runs (23 atoms, 36 k-points): from 9 s (bands at 31 k-points) to 70 s (bands at 320 k-points) on 16 vCPUs, summing to 3.5 min.", "BoltzTraP2, band interpolation and Boltzmann transport (23 atoms, 11 bands, 389 irreducible k-points): 6 s on 4 vCPUs (AMD EPYC).", "Together these used 57 vCPU-minutes."]}}